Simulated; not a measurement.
{"conductor": "Nb (bcc)", "boundary": "Σ3 (77-2)/(1 1 10)[1-10] asymmetric tilt boundary", "disorientation_deg": 60.0, "series": ["The resistance of grain boundaries in Nb (bcc): the misorientation of the (111) twin, on other planes through [1-10]", "The resistance of the Σ3 (77-2)/(1 1 10)[1-10] asymmetric tilt boundary in cubic conductors"], "method": "Landauer transmission at zero bias between two semi-infinite perfect crystals, from plane-wave PAW DFT in our DFT code, in r²SCAN, PBEsol and LAK (the meta-GGA of Lebeda, Aschebrock and Kümmel), all on one structure. The junction's potential comes from a slab of 151 atoms, with about 15 Å or more of each crystal, k-points that span 38 Å or more, a Gaussian smearing of 0.1 eV and no search for lower electronic states. Each crystal's potential comes from a bulk run of its own. The plane waves fade out smoothly around 330 eV in r²SCAN, 300 eV in PBEsol and 570 eV in LAK. The conductance per area, G, is averaged over the electrons' energies at 300 K, with the atoms at rest, and is summed over 194 inequivalent k-points in r²SCAN, which the program refined. With G₁ and G₂ the perfect crystals' ballistic conductances, the specific resistance is 1/G − (1/G₁ + 1/G₂)/2, a formula that takes the arriving electrons' directions to be randomised. 1 fΩ m² is 10⁻¹⁵ Ω m². In r²SCAN, PBEsol and LAK we left out the program's second self-consistent run, at 300 K and on refined k-points.", "structure_found_by": "The clean boundary is flat, ordered and at 0 K. 3,667 trials on interatomic potentials, ranked by the learned potential PET-MAD, proposed its forms. r²SCAN relaxed the best in a periodic bicrystal, whose boundaries are about 13 Å apart, and this is the lowest that ended soundly, or the simplest that ties with it. It was then set between two perfect crystals at r²SCAN's lattice, which were held at the offset of that bicrystal's grains, and r²SCAN relaxed the 19 Å between them again, in a slab with about 7 Å or more of each.", "tests": "On 15 ordered grain boundaries in 11 conductors, 25 Å of each crystal in the slab changed the resistance by at most 0.5%. Relaxing a region about 10 Å thicker around each of those boundaries changed its resistance by at most 2%. As a second code, SIESTA with TBtrans repeated 200 of our smaller ordered boundaries in PBEsol, on the same structures and by the same formula. Of those, 95 had a guest, and 183 were drawn at random. It gave no result on 2 more. Our DFT code's whole resistance differed from SIESTA's by a median 1.3%, and by at most 20%.", "lab_check": "This method missed its lab check. As a share of what measured polycrystals show for each boundary crossed, which is itself uncertain by up to twofold, the median resistance of clean coincidence boundaries was about 90% in Al, 20% in Cu and 20% in Ni. Against less certain measurements it was about 50% in Au and 80% in Mo. Aluminium's coherent twin resisted 9 times as much as in its one measurement, in each of two programs. Earlier studies by this method missed too, as real boundaries in bulk metals resisted more than the calculated ones.", "doubts": ["Some of these results are doubtful; see the notes after them."], "results": {"r²SCAN": {"specific_resistance_fOhm_m2": 0.543, "conductance_per_fOhm_m2": 0.9347, "perfect_crystal's_ballistic_conductance_per_fOhm_m2": {"lower grain": 1.86, "upper grain": 1.94}, "percent_of_channels_reflected": {"lower grain": 49.8, "upper grain": 51.8}, "percent_that_must_reflect_for_want_of_a_channel_at_the_same_wavevector_of_this_cell": {"lower grain": 11.0, "upper grain": 15.0}, "program's_estimate_of_the_k_sum's_error_in_the_conductance_percent": 0.7}, "PBEsol": {"specific_resistance_fOhm_m2": 0.529, "conductance_per_fOhm_m2": 0.9514, "perfect_crystal's_ballistic_conductance_per_fOhm_m2": {"lower grain": 1.88, "upper grain": 1.96}, "percent_of_channels_reflected": {"lower grain": 49.4, "upper grain": 51.4}, "percent_that_must_reflect_for_want_of_a_channel_at_the_same_wavevector_of_this_cell": {"lower grain": 11.0, "upper grain": 14.0}, "program's_estimate_of_the_k_sum's_error_in_the_conductance_percent": 0.6}, "LAK": {"specific_resistance_fOhm_m2": 0.558, "conductance_per_fOhm_m2": 0.9156, "perfect_crystal's_ballistic_conductance_per_fOhm_m2": {"lower grain": 1.84, "upper grain": 1.91}, "percent_of_channels_reflected": {"lower grain": 50.1, "upper grain": 52.1}, "percent_that_must_reflect_for_want_of_a_channel_at_the_same_wavevector_of_this_cell": {"lower grain": 12.0, "upper grain": 15.0}, "program's_estimate_of_the_k_sum's_error_in_the_conductance_percent": 0.6}}, "range_across_methods_as_percent_of_their_mean": 5.3, "resistivity_that_one_such_boundary_across_a_line_every_10_nm_would_add_uOhm_cm": {"r²SCAN": 5.43, "PBEsol": 5.29, "LAK": 5.58}, "copper_calculated_likewise": {"boundary": "Σ5 (210)[001] symmetric tilt boundary", "specific_resistance_fOhm_m2": {"r²SCAN": 0.142, "PBEsol": 0.14, "LAK": 0.146}, "this_boundary's_over_that": {"r²SCAN": 3.8, "PBEsol": 3.8, "LAK": 3.8}}, "the_boundary": {"about": "In r²SCAN, for the clean boundary in the periodic bicrystal. A bond joins atoms within 3.99 Å. An atom is disturbed if its neighbours lie, as a root mean square, over a tenth of the shortest bond from their places in either grain.", "lattice_constants_A": [3.303, 3.303, 3.303], "energy_J_m2": 0.896, "excess_volume_A3_per_A2": 0.11, "repeat's_area_A2": 55.1, "the_boundary's_plane_is": "no mirror or glide plane", "disturbed_atoms_per_nm2": 23.6, "net_bonds_missing_per_nm2": 0.0, "shortest_distances_A": {"bicrystal": {"Nb–Nb": 2.49}, "bulk": {"Nb–Nb": 2.86}}}, "its_electrons": {"method": "r²SCAN", "percent_reflected_at_0.15_eV_below_the_Fermi_level_at_it_and_0.15_eV_above": [52, 51, 51], "least_and_most_Bader_charge_e": {"between_the_crystals": {"Nb": [-0.27, 0.13]}, "in_the_lower_crystal": {"Nb": -0.02}}}, "structure": {"repeat_in_the_plane_A": [[4.6718, 0.0, 0.0], [0.0, 11.7956, 0.0]], "lower_crystal": {"fills_the_heights_below_A": 4.683, "vectors_A": [[-4.6718, 0.0, 0.0], [0.0, -11.7956, 0.0], [2.3359, 1.619, 0.3271]], "atoms_A": [["Nb", 3.504, 5.088, 7.464]]}, "atoms_between_A": [["Nb", 3.504, 3.921, 4.843], ["Nb", 1.168, 5.536, 5.177], ["Nb", 3.504, 7.168, 5.503], ["Nb", 1.168, 8.795, 5.807], ["Nb", 3.504, 10.414, 6.159], ["Nb", 1.168, 0.242, 6.49], ["Nb", 3.504, 1.864, 6.795], ["Nb", 1.168, 3.462, 7.163], ["Nb", 3.504, 5.088, 7.466], ["Nb", 1.168, 6.726, 7.779], ["Nb", 3.504, 8.33, 8.111], ["Nb", 1.168, 9.965, 8.426], ["Nb", 3.504, 11.615, 8.765], ["Nb", 1.168, 1.409, 9.102], ["Nb", 3.504, 3.032, 9.454], ["Nb", 1.168, 4.686, 9.776], ["Nb", 3.504, 6.238, 10.045], ["Nb", 1.168, 7.891, 10.408], ["Nb", 3.504, 9.624, 10.66], ["Nb", 1.168, 11.11, 11.058], ["Nb", 3.504, 0.967, 11.442], ["Nb", 1.168, 2.743, 11.635], ["Nb", 3.504, 4.197, 12.231], ["Nb", 3.504, 7.749, 12.398], ["Nb", 1.168, 5.891, 12.441], ["Nb", 1.168, 0.922, 13.392], ["Nb", 3.504, 10.793, 13.421], ["Nb", 1.168, 8.752, 13.585], ["Nb", 3.504, 6.175, 14.334], ["Nb", 1.168, 3.958, 14.397], ["Nb", 3.504, 1.724, 14.676], ["Nb", 1.168, 11.076, 15.288], ["Nb", 3.504, 8.886, 15.396], ["Nb", 1.168, 6.568, 15.753], ["Nb", 3.504, 4.204, 16.079], ["Nb", 1.168, 1.96, 16.349], ["Nb", 3.504, 11.43, 16.768], ["Nb", 1.168, 9.086, 17.082], ["Nb", 3.504, 6.814, 17.375], ["Nb", 1.168, 4.489, 17.678], ["Nb", 3.504, 2.178, 18.018], ["Nb", 1.168, 11.682, 18.397], ["Nb", 3.504, 9.37, 18.711], ["Nb", 1.168, 7.027, 19.032], ["Nb", 3.504, 4.729, 19.351], ["Nb", 1.168, 2.443, 19.646], ["Nb", 3.504, 0.105, 20.026], ["Nb", 1.168, 9.585, 20.35], ["Nb", 3.504, 7.272, 20.64], ["Nb", 1.168, 4.941, 20.983], ["Nb", 3.504, 2.644, 21.306], ["Nb", 1.168, 0.332, 21.638], ["Nb", 3.504, 9.802, 21.986], ["Nb", 1.168, 7.484, 22.292], ["Nb", 3.504, 5.169, 22.612], ["Nb", 1.168, 2.854, 22.954], ["Nb", 3.504, 0.545, 23.28], ["Nb", 1.168, 10.025, 23.615], ["Nb", 3.504, 7.7, 23.929]], "upper_crystal": {"fills_the_heights_above_A": 24.089, "vectors_A": [[4.6718, 0.0, 0.0], [0.0, 11.7956, 0.0], [-2.3359, -2.3129, 0.3271]], "atoms_A": [["Nb", 1.168, 4.922, 20.982]]}}, "notes_on_the_results": {"doubts": ["In the transmission's longer slab r²SCAN leaves a force of 0.10 eV/Å on a relaxed atom."]}, "run_times": ["r²SCAN relaxation between two leads, in our DFT code (101 atoms): 22 s on one H100.", "r²SCAN transmission in our DFT code (151 atoms): 1,511 s on 32 vCPUs (AMD EPYC 9755).", "PBEsol transmission in our DFT code (151 atoms): 840 s on 32 vCPUs (AMD EPYC).", "LAK transmission in our DFT code (151 atoms): 2,003 s on 32 vCPUs (Intel Xeon)."]}